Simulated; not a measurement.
{"formula": "BaNH", "space_group": "Cmcm", "property": "band gap", "method": {"name": "HSE06, without phonons or spin–orbit coupling, but for the values that name the coupling", "program": "dft", "known_error": "In our tests on 150 semiconductors to which it gave 1 to 4 eV, HSE06 missed the measured gap by 0.3 eV on average, and was up to about 1 eV too narrow in ionic ones."}, "notes": ["Coordinates of k are in the reciprocal axes of the conventional cell."], "values": {"band_gap_eV": 2.37, "gap_type": "indirect", "valence_top_at": "zone-boundary point k = (0, 1, 0)", "conduction_bottom_at": "Γ", "least_direct_gap_eV": 2.59, "least_direct_gap_at": "Γ", "band_gap_with_spin_orbit_eV": 2.36}, "structure": {"cell": {"a": 5.613, "b": 6.575, "c": 5.922}, "sites": [["Ba", "4c", 0, 0.1957, 0.25], ["N", "4c", 0, 0.8095, 0.25], ["H", "4c", 0, 0.6517, 0.25]], "relaxed_in": "r²SCAN", "starting_structure": "a calculated one from the Alexandria database"}, "ground_state": {"method": "r²SCAN", "program": "dft", "energy_above_hull_meV_per_atom": 0, "band_gap_eV": 1.68, "magnetic_order": "none"}, "notes_on_the_results": {"notes": ["The gap with spin–orbit coupling is HSE06's, less the 0.01 eV that the coupling takes from the gap in r²SCAN on this structure."]}, "run_times": {"this_property": ["HSE06 single point with band energies (6 atoms, 108 k-points, bands at 4 k-points): 7 s on 16 vCPUs (Intel Xeon).", "r²SCAN+SOC single point with band energies (6 atoms, 96 k-points, with a search for the band edges over many further k-points): 8 s on 16 vCPUs (Intel Xeon).", "Together these used 4.0 vCPU-minutes.", "Of these, the runs added for a study of the band edges with spin–orbit coupling (methods run: r²SCAN+SOC) used 2.1 vCPU-minutes.", "A calculation may also rest on runs that weren't added for it."]}}